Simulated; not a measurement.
{"formula": "Ag2ZnZr2F14", "space_group": "C2/m", "property": "surface energy and band edges", "of": {"face": "(1 1 2)", "terminations": ["F, with F at 0.25 Å and F at 0.42 Å beneath it as cut", "F, with F at 0.17 Å and F at 0.57 Å beneath it as cut"]}, "method": {"name": "r²SCAN on a slab", "program": "dft"}, "notes": ["The cut breaks 3.8 Zr–F (2.10 Å) and 2.5 Zn–F (2.01 Å) bonds per nm², besides 5.0 Ag–F (2.67 to 2.77 Å) contacts, for the two new faces together.", "The slab's two sides differ, so its energy and stress are their means, and any pair of numbers is in the order of the terminations.", "The slab is bare and stoichiometric. A learned potential (PET-OMat) chose its cut.", "The remaining notes are on the crystal's structure and ground state.", "r²SCAN can choose the wrong magnetic order, or give one to a crystal that really has none."], "caution": "Some of these results are doubtful; see the notes after them.", "values": {"mean_surface_energy_J_per_m2": null, "ionisation_energy_eV": null, "electron_affinity_eV": null}, "structure": {"cell": {"a": 9.021, "b": 6.643, "c": 9.157, "beta": 91}, "sites": [["Ag", "4i", 0.1915, 0, 0.3881], ["Zn", "2a", 0, 0, 0], ["Zr", "4i", 0.392, 0, 0.7946], ["F", "2b", 0, 0.5, 0], ["F", "2c", 0, 0, 0.5], ["F", "4i", 0.1926, 0, 0.8866], ["F", "4i", 0.4011, 0, 0.2871], ["F", "8j", 0.0847, 0.202, 0.1428], ["F", "8j", 0.1835, 0.32, 0.3796]], "relaxed_in": "r²SCAN", "starting_structure": "a calculated one from the Materials Project", "slab": {"atoms": 114, "thickness_A": 20.8, "surface_cell": {"a": 5.6, "b": 14.32, "gamma": 98.6}}}, "ground_state": {"method": "r²SCAN", "program": "dft", "energy_above_hull_meV_per_atom": 7, "magnetic_order": "antiferromagnetic"}, "notes_on_the_results": {"notes": ["As cut, the slab has an electric field inside, from a polar cut or from charge that passes between its sides, and it wasn't relaxed. Another termination of this face needn't have one. Such a field tilts a slab's levels, and makes its energy depend on its thickness. So its figures are unreliable, and none is given as a value.", "The remaining notes are on the crystal's structure and ground state.", "Without a U, the gap in r²SCAN of a compound with moments on an open d shell can be several times too narrow."], "on_the_method": {"known_error": "None applies, since it gives no value."}}, "run_times": {"this_property": ["The learned potential PET-OMat, first guess at the structure, which DFT may not use (38 atoms): 11 s on 4 vCPUs (AMD EPYC).", "The learned potential PET-OMat, screening and relaxations of candidate slabs, 6 runs: from 11 s (at most 96 atoms) to 10 min (at most 200 atoms, 9 faces) on 16 vCPUs, summing to 23 min.", "r²SCAN relaxation in a fixed cell, 9 runs (spin-polarised, cell with vacuum): from 2.0 min (76 atoms, 6 k-points, 10 steps) to 10 min (114 atoms, 28 k-points, 8 steps) on 16 vCPUs (AMD EPYC), summing to 53 min.", "r²SCAN relaxation in a fixed cell (114 atoms, 28 k-points, spin-polarised, cell with vacuum, 7 steps): 11 min on 32 vCPUs (AMD EPYC).", "r²SCAN single point, 17 runs (spin-polarised): from 24 s (38 atoms, 24 k-points) to 9.6 min (190 atoms, 12 k-points, cell with vacuum) on 16 vCPUs (AMD EPYC), summing to 59 min.", "r²SCAN single point, 6 runs (spin-polarised, cell with vacuum): from 5.2 min (114 atoms, 50 k-points) to 11 min (114 atoms, 40 k-points) on 32 vCPUs (AMD EPYC), summing to 53 min.", "r²SCAN single point with band energies, 3 runs (spin-polarised): from 17 s (38 atoms, 16 k-points, bands at 1 k-point) to 15 min (190 atoms, 12 k-points, bands at 14 k-points, cell with vacuum) on 16 vCPUs (AMD EPYC), summing to 27 min.", "r²SCAN single point with band energies (114 atoms, 50 k-points, bands at 22 k-points, spin-polarised, cell with vacuum): 6.1 min on 32 vCPUs (AMD EPYC).", "HSE06 single point with band energies (38 atoms, 16 k-points, bands at 3 k-points, spin-polarised): 96 s on 32 vCPUs (AMD EPYC).", "HSE06 single point, 3 runs (spin-polarised, cell with vacuum): from 2.8 h (114 atoms, 4 k-points) to 5.6 h (76 atoms, 8 k-points) on 32 vCPUs, summing to 14 h.", "HSE06 single point, with its SCF unconverged, 2 runs (76 atoms, 8 k-points, spin-polarised, cell with vacuum): 16 to 20 min each on 32 vCPUs (AMD EPYC).", "HSE06 single point, unfinished (76 atoms, 8 k-points, spin-polarised, cell with vacuum): 20 h on 32 vCPUs (AMD EPYC).", "r²SCAN single point, 6 runs (spin-polarised): from 26 s (38 atoms, 24 k-points) to 11 min (190 atoms, 9 k-points, cell with vacuum) on 16 vCPUs (AMD EPYC), summing to 27 min.", "r²SCAN relaxation in a fixed cell, 2 runs (spin-polarised, cell with vacuum): 4.1 min (114 atoms, 4 k-points, 9 steps) and 29 min (190 atoms, 6 k-points, 12 steps) on 16 vCPUs (AMD EPYC).", "r²SCAN single point with band energies (190 atoms, 9 k-points, bands at 14 k-points, spin-polarised, cell with vacuum): 15 min on 16 vCPUs (AMD EPYC).", "Together these used 1203 vCPU-hours.", "These runs were for 8 cuts of its faces together."]}}